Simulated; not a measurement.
{"formula": "Ag4Sb", "space_group": "I4/m", "property": "Mössbauer parameters", "of": {"nucleus": "121Sb"}, "method": {"name": "r²SCAN", "program": "dft", "known_error": "In our tests its isomer shifts missed 16 measured ones by 0.5 mm/s on average, and its quadrupole couplings missed 83 measured ones of various elements, three of them Sb's, by 10% in the median."}, "notes": ["The parameters are for atoms at rest. Velocities are for the γ ray of 37.13 keV. The coupling is eQVzz, for the ground level's tabulated quadrupole moment Q of −543 mb (Stone, IAEA, INDC(NDS)-0833, 2021).", "The isomer shift is against InSb, from the density at the nucleus by a straight line that is fitted to the measured shifts of 16 sites. In our tests that line put InSb itself at +0.47 mm/s, and not at zero. How well it ranks similar crystals hasn't been tested.", "Spin–orbit coupling is left out, which can move the gradients at and beside Sb. In our tests it moved some heavy elements' by next to nothing, and Bi's in Bi₂Se₃ by over half."], "values": {"sites": {"Sb": {"isomer_shift_mm_per_s": -1.72, "quadrupole_coupling_mm_per_s": 1.57, "Vzz_1e21_V_per_m2": -3.59, "asymmetry": 0, "Vzz_axis": "along c"}}}, "structure": {"cell": {"a": 6.682, "c": 4.254}, "sites": [["Ag", "8h", 0.1926, 0.3997, 0], ["Sb", "2a", 0, 0, 0]], "relaxed_in": "r²SCAN", "starting_structure": "a calculated one from the Alexandria database"}, "ground_state": {"method": "r²SCAN", "program": "dft", "energy_above_hull_meV_per_atom": 54, "magnetic_order": "none"}, "notes_on_the_results": {"notes": ["By Löwdin's projections, Sb's valence shell holds 1.83 s and 3.92 p electrons, of which the p orbital along the axis of Vzz holds 1.32 electrons, and the two across it 1.30 each on average. These counts move charge from anions to cations, so they compare only between sites with like neighbours, and to about 0.03 electron. In our tests an imbalance of under 0.2 electron followed the gradient poorly. In a few test crystals an s electron was worth about −19 mm/s of shift, and a p electron +1."]}, "run_times": {"this_property": ["r²SCAN single point with electric field gradients (5 atoms, 4,320 k-points): 13 s on 16 vCPUs (AMD EPYC).", "r²SCAN single point with electric field gradients (5 atoms, 2,048 k-points): 25 s on 4 vCPUs (AMD EPYC).", "r²SCAN single point (5 atoms, 1,215 k-points): 25 s on 4 vCPUs (AMD EPYC).", "Together these used 6.8 vCPU-minutes."]}}